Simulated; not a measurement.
{"formula": "NiZn5", "space_group": "Amm2", "property": "Bader charges", "method": {"name": "r²SCAN, with Bader's analysis of the density", "program": "our DFT code", "known_error": "In our tests on over 100 crystals, our DFT code's and VASP's mean charges of an element differed by 0.01 e in the median, and by about 0.3 e at most, in perchlorates, where our DFT code's match a calculation with all the electrons."}, "notes": ["Sites are numbered by element in the order of the structure's list, and are given only where an element's atoms differ by 0.05 e or more.", "A Bader charge is not an oxidation state: in a salt it's usually smaller, and in an alloy it also counts how the atoms share the space.", "Our own script averages the atoms' charges, and gives any maximum of the density on a bond between two like atoms of a non-metal or metalloid to those atoms.", "Electrons between the atoms, as in an electride, count as an atom's unless the density has a maximum there."], "caution": "The crystal's structure or ground state is in some doubt; see the notes after the results.", "values": {"mean_charges_e": {"Ni": -0.28, "Zn": 0.06}, "charges_of_unlike_sites_e": {"Zn1": 0.04, "Zn2": 0.07, "Zn3": 0.07, "Zn4": 0.14, "Zn5": -0.04}, "mean_basin_volumes_Å3": {"Ni": 12.8, "Zn": 13.2}}, "structure": {"cell": {"a": 4.193, "b": 2.687, "c": 14.035}, "sites": [["Ni", "2a", 0, 0, 0], ["Zn", "2a", 0, 0, 0.3429], ["Zn", "2a", 0, 0, 0.6564], ["Zn", "2b", 0.5, 0, 0.1063], ["Zn", "2b", 0.5, 0, 0.4494], ["Zn", "2b", 0.5, 0, 0.7759]], "relaxed_in": "r²SCAN", "starting_structure": "a calculated one from the Alexandria database"}, "ground_state": {"method": "r²SCAN", "program": "our DFT code", "energy_above_hull_meV_per_atom": 74, "magnetic_order": "none"}, "notes_on_the_results": {"notes": ["The remaining notes are on the crystal's structure and ground state.", "Another structure of this formula, one from Alexandria in space group P-62m, lies 16 meV per atom below the crystal."]}, "run_times": {"this_property": ["Our DFT code, r²SCAN single point with Bader charges (6 atoms, 1,080 k-points): 52 s on 4 vCPUs (Intel Xeon)."]}}